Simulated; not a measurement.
{"formula": "Y6Ir5", "space_group": "Immm", "property": "Bader charges", "method": {"name": "r²SCAN, with Bader's analysis of the density", "program": "our DFT code", "known_error": "In our tests on over 100 crystals, our DFT code's and VASP's mean charges of an element differed by 0.01 e in the median, and by about 0.3 e at most, in perchlorates, where our DFT code's match a calculation with all the electrons."}, "notes": ["Sites are numbered by element in the order of the structure's list, and are given only where an element's atoms differ by 0.05 e or more.", "A Bader charge is not an oxidation state: in a salt it's usually smaller, and in an alloy it also counts how the atoms share the space.", "Our own script averages the atoms' charges, and gives any maximum of the density on a bond between two like atoms of a non-metal or metalloid to those atoms.", "Electrons between the atoms, as in an electride, count as an atom's unless the density has a maximum there.", "The values leave out spin–orbit coupling."], "values": {"mean_charges_e": {"Y": 1.64, "Ir": -1.96}, "charges_of_unlike_sites_e": {"Ir1": -2.14, "Ir2": -1.72, "Ir3": -2.12}, "mean_basin_volumes_Å3": {"Y": 15.0, "Ir": 29.4}}, "structure": {"cell": {"a": 4.845, "b": 6.708, "c": 14.576}, "sites": [["Y", "4g", 0, 0.2521, 0], ["Y", "8l", 0, 0.248, 0.3341], ["Ir", "2b", 0, 0.5, 0.5], ["Ir", "4i", 0, 0, 0.1658], ["Ir", "4j", 0.5, 0, 0.3319]], "relaxed_in": "r²SCAN", "starting_structure": "a calculated one from the Alexandria database"}, "ground_state": {"method": "r²SCAN", "program": "our DFT code", "energy_above_hull_meV_per_atom": 11, "magnetic_order": "none"}, "run_times": {"this_property": ["Our DFT code, r²SCAN single point with Bader charges (11 atoms, 432 k-points): 13 s on 16 vCPUs (AMD EPYC)."]}}